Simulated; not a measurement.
{"formula": "C18H18N8Pd", "space_group": "P-1", "property": "orbital make-up of the electronic states", "method": {"name": "r²SCAN+rVV10, with Löwdin's projections of the states", "program": "our DFT code", "known_error": "In our tests on 61 crystals, our DFT code and VASP agreed within 0.05 eV on a centre and 1 point on a share nine times in ten, but another choice of orbitals often changes a share by 10 to 60% of itself, and typically moves a centre by 0.1 eV, or by 0.3 for an early metal's d and 0.7 for a metal's p."}, "notes": ["Our DFT code projects the states on free atoms' orbitals, made orthogonal by Löwdin's method, and our own script averages over energy, so counts and shares are approximate.", "A shell's centre is the mean energy of the middle 80% of its filled states, over all its element's atoms, and its marks are the means around their 10% and 90% points. Its count includes its share of the bonds, so a formally empty shell has one too.", "Energies are from the valence-band top, and states are counted down to −12 eV. A shell may have gaps between its marks, so its centre is a mean and needn't be a level. Weight in a distant band can pull a mark far out, and the centre too.", "The shares of the highest filled and the lowest empty state are means over any states that are degenerate with them. Those within 0.3 eV can differ, since a flatter band nearby can outweigh that state.", "The rest of the states lies in shells that aren't named, such as most elements' outer s, or in no orbital, as between the atoms. Most metals' empty p shells aren't projected on, so their neighbours' counts and shares take in part of that weight.", "The remaining notes are on the crystal's structure and ground state.", "In a crystal of molecules, the gap in r²SCAN+rVV10 was typically 35 to 45% narrower than by G₀W₀ in our tests."], "caution": "Some of these results are doubtful; see the notes after them.", "values": {"filled_shells": {"Pd 4d": {"electrons_per_atom": 8.6, "centre_eV": -1.97, "lower_mark_eV": -5.7, "upper_mark_eV": -0.4}, "C 2p": {"electrons_per_atom": 2.7, "centre_eV": -5.25, "lower_mark_eV": -9.6, "upper_mark_eV": -1.9}, "N 2p": {"electrons_per_atom": 3.5, "centre_eV": -4.35, "lower_mark_eV": -9.3, "upper_mark_eV": -1.1}, "H 1s": {"electrons_per_atom": 0.7, "centre_eV": -5.65, "lower_mark_eV": -10.3, "upper_mark_eV": -3.2}}, "shares_within_0.3_eV_of_the_valence_band_top_percent": {"C 2p": 45, "Pd 4d": 26, "N 2p": 25, "H 1s": 1, "the rest": 2}, "shares_within_0.3_eV_of_the_conduction_band_bottom_percent": {"C 2p": 57, "N 2p": 36, "the rest": 6}, "shares_of_the_highest_filled_state_percent": {"C 2p": 46, "N 2p": 27, "Pd 4d": 23, "H 1s": 1, "the rest": 2}, "shares_of_the_lowest_empty_state_percent": {"C 2p": 57, "N 2p": 37, "the rest": 5}}, "structure": {"cell": {"a": 4.541, "b": 9.453, "c": 10.408, "alpha": 69.39, "beta": 87.15, "gamma": 78.13}, "sites": [["Pd", "1a", 0, 0, 0], ["C", "2i", 0.0051, 0.1467, 0.566], ["C", "2i", 0.0424, 0.3471, 0.1706], ["C", "2i", 0.0619, 0.0747, 0.7065], ["C", "2i", 0.1207, 0.474, 0.2138], ["C", "2i", 0.2496, 0.7378, 0.4785], ["C", "2i", 0.3128, 0.2287, 0.1688], ["C", "2i", 0.3111, 0.9509, 0.7702], ["C", "2i", 0.3686, 0.7716, 0.2444], ["C", "2i", 0.4388, 0.6964, 0.383], ["N", "2i", 0.1233, 0.8827, 0.201], ["N", "2i", 0.3239, 0.8954, 0.9083], ["N", "2i", 0.4358, 0.2201, 0.051], ["N", "2i", 0.463, 0.1246, 0.2831], ["H", "2i", 0.0639, 0.6043, 0.9314], ["H", "2i", 0.0756, 0.4337, 0.7963], ["H", "2i", 0.1203, 0.7094, 0.7597], ["H", "2i", 0.1608, 0.1118, 0.4949], ["H", "2i", 0.2037, 0.4275, 0.3204], ["H", "2i", 0.2955, 0.5256, 0.1492], ["H", "2i", 0.3027, 0.6814, 0.5872], ["H", "2i", 0.3586, 0.3921, 0.5856], ["H", "2i", 0.5066, 0.7452, 0.1643]], "relaxed_in": "r²SCAN+rVV10", "starting_structure": "a measured one from the Crystallography Open Database"}, "ground_state": {"method": "r²SCAN+rVV10", "program": "our DFT code", "energy_above_hull_meV_per_atom": 184, "magnetic_order": "none"}, "notes_on_the_results": {"notes": ["What a shell has below the lowest energy that is counted, as in the 2s bands of N, O and F, is left out, so its count can be short. That limit may run through a band here, so the marks and centres of H 1s may depend on it.", "The remaining notes are on the crystal's structure and ground state.", "Its volume ends 6% smaller than in the measured structure from which it began. The calculation leaves out thermal and zero-point expansion."]}, "run_times": {"this_property": ["Our DFT code, r²SCAN+rVV10 single point with density of states (45 atoms, 54 k-points, 546-point k-mesh for the density of states): 1.8 min on 16 vCPUs (AMD EPYC)."]}}